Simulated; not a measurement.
{"property": "capture of carriers at a defect's level", "host": "β-Ga₂O₃", "formula": "Ga2O3", "space_group": "C2/m", "defect": "Ti on a site of Ga next to a vacancy of Ga", "symbol": "Ti_Ga–v_Ga", "level": "(0/-1)", "lies_on": "site 1 of Ga's 2 kinds (4 O at a mean 1.84 Å in the crystal) and site 1 of Ga's 2 kinds (4 O at a mean 1.84 Å in the crystal)", "method": "Every value is calculated by DFT, and not measured, in our plane-wave PAW DFT code. Each is under its method's name: the screened hybrid HSE06; DD-r²SCAN, which is r²SCAN with a share of 1/ε∞ = 0.265 of unscreened exact exchange; the middle-range hybrid HISS; or plain r²SCAN, whose gap is too narrow. The cell has 170 sites, on r²SCAN's lattice, with one mean-value k-point and smooth cutoffs centred on 510 eV (HSE06 and HISS) and 540 eV (DD-r²SCAN and r²SCAN). Each charge's start came from a search of many sites, shapes and spins in r²SCAN and HSE06, on an earlier build. HSE06 relaxed those starts. To find two states that a downhill path joins, one charge's structure is then given the other charge and relaxed. Each method relaxed both states at those spins, and followed each along the line through the minima, with closed shells kept unpolarised. Lower electronic states were searched for at both minima's structures, and not at the other points. The points take a looser SCF tolerance than the default, which moved a test's energy by under 0.2 meV. Where the carrier leaves its orbital on the defect, the difference of the two curves is extended as a straight line. Levels have Kumagai and Oba's correction (Phys. Rev. B 89, 195205), and count from that method's own band edges. The ions beyond the cell are added, as a second vibration that a point charge displaces, to the relaxation energies, Huang–Rhys factors, light, barriers and cross-sections. Cross-sections follow Alkauskas, Yan and Van de Walle (Phys. Rev. B 90, 075202), on each method's anharmonic curves. All take HSE06's electron–phonon coupling with the bands within 26 meV of the edge, uncorrected for the cell's charge, and a point charge's Sommerfeld factor at HSE06's harmonic mean mass. That analysis is by our own code. There is no spin–orbit coupling, dispersion term, vibrational entropy or narrowing of the gap by vibrations.", "lab_check": {"result": "This kind missed most of the marks that were set before it was compared with measurements. Only its levels passed. The figures are HSE06's, mostly for Si, Ge and GaN, and no gate oxide or silicon nitride was checked.", "levels": "Passed in HSE06 and DD-r²SCAN, and missed in the other two. 55 of 57 were found, and missed by 0.13 eV on average (10% of the gap), and by up to 0.67. DD-r²SCAN's missed by 0.13, HISS's by 0.18 and r²SCAN's by 0.28. Differences within a host missed by 0.14 eV, which is 90% of their mean size, though those over 0.2 eV had the right sign in 93% of pairs. The only three in oxides (Ga₂O₃ and ZnO) were all about 0.4 eV too shallow (34 to 71% of their depth). HSE06's gaps of GaN and AlN are 8% too narrow, and the other hybrids' 5 to 16% too wide. Oxides' gaps may be further off.", "relaxation_energies": "Missed. 20 were too large by 0.17 eV on average (53% of the measured mean), as an offset and not a factor, and the other hybrids' were larger still. In GaN about 0.07 eV of that comes from how the measured ones are defined. Changes within a host were good to 28%, and those over 0.1 eV had the right sign in 96% of pairs. Ten phonon energies were 37% too low, largely as they leave out the ions beyond the cell.", "light": "Missed. All 16 energies were too low, by 0.45 eV on average (17%; DD-r²SCAN's missed by 12% and HISS's by 11%) and by up to 1.3 in ZnO, though changes over 0.2 eV within a host all had the right sign. Ten widths in GaN were within 11% on average, but their order was unreliable.", "cross_sections": "Missed badly. 30 of 44 got a value. The 16 that release under three times their relaxation energy were off by a median factor of 10, and by up to 10⁵. The other 14 were off by a median factor of about 6,000, and by up to 10¹⁰ or more, nearly all too low, as were all 7 at attractive centres.", "barriers": "Missed. The cross-sections' own had a value for only 11, which missed by 0.02 eV on average, or as much as their size. Of the 16 classical barriers on the curves, 8 were under 0.1 eV, and the rest were 0.12 to 2.3 eV. So a high barrier or a small cross-section here doesn't show that the real capture is slow."}, "known_error": "A random sample, of 69 levels of 25 defects, was repeated in HSE06 in a cell about twice as large, at one k-point. In gaps over 2 eV the levels moved by 0.3% of the gap on average, the relaxation energies by 1.5% of their mean and the barriers by 5% of theirs. In narrower gaps those were 1.3%, 7% and 27%, the last mostly in a few cases. Cross-sections typically moved under twofold, but at worst by over 10⁵ (in Ge). By the later, fuller set of those repeats, about one in nine distances between the minima, and one in seven Huang–Rhys factors, moved by 10% or more. Searching 26 crossings in all coordinates changed their barriers by about 20% of their mean, and lowered 5 by over 0.1 eV. In a small cell, VASP's HSE06 repeated 172 sums of the two relaxation energies to 0.3% of their mean in the wider gaps, and to 0.5% in the narrower. In one more it ended in another electronic state, and was 55% higher. A barrier that rests on an extended curve is rough. Searching 61 defects again, with three times the random moves, found a lower state at 7 of their 183 stable charges (4%).", "definitions": "Q is the mass-weighted distance along the straight line from the higher charge's minimum (x = 0) to the lower's (x = 1). A charge's relaxation energy is its energy at the other's structure above its own minimum. Its phonon energy is from the cell's curvature along Q about that minimum, and its Huang–Rhys factor counts the phonons in its relaxation. A barrier on the curves is the least classical energy at which the two states meet, with the carrier at its band's edge. Tunnelling or a crossing off the line can make a real activation energy far lower, and a repulsive centre's field adds to it. Marcus's is (released − λ)²/4λ, for the mean relaxation energy λ, where the two are within twofold. A capture is inverted if it releases more than the final charge's relaxation energy. Light's energies are vertical ones, between the level and that band's edge. They're given where they lie in the gap and both charges keep the carrier on the defect, and don't show that it glows. A width is at half height, for a Gaussian. It takes one vibration along the line for all those in the cell, and so is narrower than they would give wherever soft and stiff ones both take part. A cross-section is for direct capture by many phonons alone, into one final structure, and is the coefficient over √(3kT/m), with the density-of-states mass. It leaves out capture through excited or hydrogen-like states, other vibrations, Auger capture and light, so a real one can be far larger. The carrier is taken to be in its band, though many oxides trap holes by themselves. A host's atom between the sites, with an empty site beside it, has sometimes just swung aside by about 1 Å, with its bonds whole. A small v is a vacancy.", "notes_with_values_in_HSE06_unless_they_name_another_method": ["In this host HSE06 traps a hole with no defect, about 0.24 eV from its band's edge. So a defect binds one only by as much as its level is deeper than that.", "Some of these results are doubtful; see the notes after them."], "band_gap_eV": {"HSE06": 4.21, "DD-r²SCAN": 5.54, "HISS": 5.39, "r²SCAN": 3.02}, "level_above_valence_band_eV": {"HSE06": 1.96, "DD-r²SCAN": 2.81, "HISS": 2.65, "r²SCAN": 1.08}, "distance_between_the_minima_u½Å": {"HSE06": 2.52, "DD-r²SCAN": 2.54, "HISS": 2.61, "r²SCAN": 2.39}, "longest_move_of_an_atom_Å": {"HSE06": 0.2, "DD-r²SCAN": 0.2, "HISS": 0.21, "r²SCAN": 0.19}, "part_of_each_relaxation_energy_from_ions_beyond_the_cell_eV": 0.3, "states": [{"charge": 0, "net_spin_μB": 2, "structure_in_HSE06": "One Ti lies between the sites, with 6 O at 1.96 to 1.97 Å. A 4-fold site of Ga is empty, 1.80 Å from the Ti. A 4-fold site of Ga is empty, 1.81 Å from the Ti. The two empty sites are 3.61 Å apart.", "relaxation_is_a_rough_one_from_an_extended_curve_in": "r²SCAN", "relaxation_energy_eV": {"HSE06": 1.26, "DD-r²SCAN": 1.36, "HISS": 1.41, "r²SCAN": 0.98}, "phonon_energy_meV": {"HSE06": 36, "DD-r²SCAN": 37, "HISS": 37, "r²SCAN": 34}, "Huang_Rhys_factor": {"HSE06": 31.0, "DD-r²SCAN": 33.0, "HISS": 34.0, "r²SCAN": 24.0}}, {"charge": -1, "net_spin_μB": 1, "structure_in_HSE06": "One Ti lies between the sites, with 6 O at 1.94 to 1.99 Å. A 4-fold site of Ga is empty, 1.78 Å from the Ti. A 4-fold site of Ga is empty, 1.83 Å from the Ti. The two empty sites are 3.61 Å apart.", "relaxation_energy_eV": {"HSE06": 1.25, "DD-r²SCAN": 1.38, "HISS": 1.43, "r²SCAN": 0.81}, "phonon_energy_meV": {"HSE06": 39, "DD-r²SCAN": 40, "HISS": 40, "r²SCAN": 36}, "Huang_Rhys_factor": {"HSE06": 28.0, "DD-r²SCAN": 31.0, "HISS": 32.0, "r²SCAN": 18.0}}], "electron_capture": {"reaction": "Ti_Ga–v_Ga(0) + e⁻ → Ti_Ga–v_Ga(-1)", "centre": "neutral", "energy_released_eV": {"HSE06": 2.25, "DD-r²SCAN": 2.73, "HISS": 2.74, "r²SCAN": 1.94}, "barrier_rests_on_an_extended_curve_in": "HSE06, DD-r²SCAN and HISS", "Marcus's_barrier_eV": {"HSE06": 0.2, "DD-r²SCAN": 0.34, "HISS": 0.3, "r²SCAN": 0.3}, "emitted_light_eV": {"HSE06": 1.0, "DD-r²SCAN": 1.35, "HISS": 1.31, "r²SCAN": 1.12}, "its_width_at_0_K_eV": {"DD-r²SCAN": 0.59, "HISS": 0.59, "r²SCAN": 0.42}, "absorbed_light_that_frees_the_carrier_eV": {"HSE06": 3.51, "DD-r²SCAN": 4.09, "HISS": 4.15}, "direct_multiphonon_cross_section_at_300_K_cm²": {"HSE06": 1.3e-17, "DD-r²SCAN": 1.8e-19, "HISS": 3.6e-19, "r²SCAN": 8.3e-21}, "its_range_among_the_hybrids_in_decades": 1.9, "in_HSE06": {"coupling_eV_per_u½Å": 0.011, "coupling_taken_at": "Ti_Ga–v_Ga(-1)", "Sommerfeld_factor_at_300_K": 1.0, "coefficient_at_300_K_cm³_per_s": 3e-10, "cross_section_cm²": {"150 K": 6.4e-18, "450 K": 2.6e-17}, "its_activation_energy_near_300_K_eV": 0.04}}, "hole_capture": {"reaction": "Ti_Ga–v_Ga(-1) + h⁺ → Ti_Ga–v_Ga(0)", "centre": "attractive", "energy_released_eV": {"HSE06": 1.96, "DD-r²SCAN": 2.81, "HISS": 2.65, "r²SCAN": 1.08}, "barrier_rests_on_an_extended_curve_in": "HSE06, DD-r²SCAN, HISS and r²SCAN", "barrier_on_the_curves_eV": {"r²SCAN": 0.0}, "Marcus's_barrier_eV": {"HSE06": 0.1, "DD-r²SCAN": 0.38, "HISS": 0.26, "r²SCAN": 0.01}, "emitted_light_eV": {"HSE06": 0.7, "DD-r²SCAN": 1.45, "HISS": 1.24}, "its_width_at_0_K_eV": {"HSE06": 0.55, "DD-r²SCAN": 0.59, "HISS": 0.6}, "absorbed_light_that_frees_the_carrier_eV": {"HSE06": 3.21, "DD-r²SCAN": 4.19, "HISS": 4.08, "r²SCAN": 1.9}, "doubts_on_the_cross_section": "An attractive centre often captures much faster through its hydrogen-like states.", "direct_multiphonon_cross_section_at_300_K_cm²": {"HSE06": 4.2e-15, "DD-r²SCAN": 5.9e-18, "HISS": 8.9e-17}, "its_range_among_the_hybrids_in_decades": 2.9, "in_HSE06": {"coupling_eV_per_u½Å": 0.048, "coupling_taken_at": "Ti_Ga–v_Ga(-1)", "Sommerfeld_factor_at_300_K": 28.0, "coefficient_at_300_K_cm³_per_s": 2.5e-08, "cross_section_cm²": {"150 K": 3.9e-15, "450 K": 5.2e-15}, "its_activation_energy_near_300_K_eV": 0.01}}, "agreement_between_methods": {"the_level_lies": {"in the gap's lower half": "HSE06, HISS and r²SCAN", "in the gap's upper half": "DD-r²SCAN"}, "the_lower_barrier_on_the_curves_is": {"the hole's": "HSE06 and r²SCAN", "the electron's": "DD-r²SCAN", "neither, within 0.05 eV or both too high": "HISS"}, "the_electron's_capture_is": {"inverted": "HSE06, DD-r²SCAN, HISS and r²SCAN"}, "the_hole's_capture_is": {"inverted": "HSE06, DD-r²SCAN, HISS and r²SCAN"}, "range_of_λ_among_the_hybrids_as_percent_of_its_mean": 12}, "atoms_in_HSE06": {"orbital_that_takes_the_carrier": "By Löwdin's projections at x = 0.5 and one k-point, which can make like atoms differ, it has 84% on O7 (mostly p), and 1% on the half of the atoms that is furthest from the defect.", "bonds_and_near_distances_that_change_most_Å_from_0_to_-1": ["Ga2–O9 2.048 → 2.273", "Ga2–O7 1.977 → 1.813", "O7–Ga3 1.978 → 1.820", "Ga3–O12 2.019 → 2.175", "Ga4–O11 2.107 → 2.011", "O7–O4 3.054 → 3.126", "O10–Ga1 2.048 → 1.982", "O7–O3 3.048 → 3.099", "O4–O3 2.854 → 2.896"], "shortest_distances_between_a_vacancy's_neighbours_Å": ["O–O 2.85 → 2.84 (3.04 in the perfect crystal)", "O–O 2.85 → 2.90 (3.04 in the perfect crystal)", "O–O 2.90 → 2.91 (2.96 in the perfect crystal)", "O–O 2.90 → 2.91 (2.96 in the perfect crystal)", "O–O 2.90 → 2.91 (2.96 in the perfect crystal)", "O–O 2.90 → 2.91 (2.96 in the perfect crystal)"], "columns": "atom | place at x = 0, in Å from the defect's middle | move to x = 1, in Å | moments at x = 0 and 1, in μB | Bader charges likewise", "about_those_places": "The cell is periodic, and some of these atoms lie nearer to each other, or to the defect's middle, by their images in the next cell than by these places."}, "curves_in_HSE06": {"columns": "x | Q in u½Å | the cell's energy in eV above its own minimum, of Ti_Ga–v_Ga(0) | of Ti_Ga–v_Ga(-1). Brackets mark a point that the curve leaves out, as one charge's electrons are changing their state there or before it, and a dash one that wasn't obtained.", "points": ["-1.58 | -3.99 | 2.633 | –", "-1.19 | -2.99 | 1.418 | –", "-0.79 | -1.98 | 0.608 | –", "-0.38 | -0.96 | 0.141 | (1.110)", "0.00 | 0.00 | 0.000 | (0.958)", "0.25 | 0.63 | 0.059 | 0.585", "0.50 | 1.26 | 0.239 | 0.267", "0.75 | 1.89 | 0.540 | 0.069", "1.00 | 2.52 | 0.960 | 0.000", "1.36 | 3.42 | (1.722) | 0.154", "1.70 | 4.29 | (2.386) | 0.619", "2.04 | 5.13 | – | 1.422", "2.37 | 5.97 | – | 2.626"]}, "host_crystal": {"primitive_cell_Å": ["0.0000 3.0398 0.0000", "-1.3888 0.0000 5.6410", "6.1283 -1.5199 0.0022"], "supercell_matrix": [[-2, -2, -1], [-4, 1, 0], [1, -1, -2]], "nearest_image_Å": 12.6, "means_over_directions_in_r²SCAN": {"optical_permittivity": 3.78, "static_permittivity": 11.0, "mean_longitudinal_optical_phonon_meV": 80}, "masses_of_one_band_and_valley_in_HSE06": {"electron": {"density_of_states": 0.27, "harmonic_mean": 0.27}, "hole": {"density_of_states": 3.7, "harmonic_mean": 3.6}}}, "notes_on_the_results": {"notes_with_values_in_HSE06_unless_they_name_another_method": ["In Ti_Ga–v_Ga(0), Ti has left its site.", "This Ti_Ga–v_Ga(-1) lies 0.12 eV above the lowest that was found at that charge, and so is metastable. The level between the two charges' lowest states is at 1.83 eV from the valence band's edge.", "In Ti_Ga–v_Ga(-1), Ti has left its site.", "Ti_Ga–v_Ga(-1) is never the lowest charge (a negative U), by at least 0.13 eV: 0 and -2 are equal at 1.70 eV from the valence band's edge.", "In HSE06 the carrier changes its orbital on the defect between the minima. The curves keep to one orbital, so barriers beyond that change are less sure."]}, "run_times": ["HSE06 relaxation and search for lower electronic states in our DFT code, 4 runs (169 atoms): 31 to 54 s each on one H100.", "HSE06 in our DFT code: both charges' relaxations, the points of both curves, and the searches for lower electronic states (169 atoms): 308 s on one H100.", "HSE06 relaxation of the perfect supercell, and band edges in the primitive cell, in our DFT code (170 atoms): 19 s on one H200.", "HSE06 electron–phonon couplings with the band edges in our DFT code (169 atoms): 230 s on one H100.", "DD-r²SCAN in our DFT code: both charges' relaxations, the points of both curves, and the searches for lower electronic states (169 atoms): 445 s on one H100.", "DD-r²SCAN relaxation of the perfect supercell, and band edges in the primitive cell, in our DFT code (170 atoms): 17 s on one H200.", "HISS in our DFT code: both charges' relaxations, the points of both curves, and the searches for lower electronic states (169 atoms): 386 s on one H100.", "HISS relaxation of the perfect supercell, and band edges in the primitive cell, in our DFT code (170 atoms): 51 s on one H200.", "r²SCAN in our DFT code: both charges' relaxations, the points of both curves, and the searches for lower electronic states (169 atoms): 1,621 s on 32 vCPUs (AMD EPYC 9755).", "r²SCAN relaxation of the perfect supercell, and band edges in the primitive cell, in our DFT code (170 atoms): 20 s on 32 vCPUs (AMD EPYC)."]}